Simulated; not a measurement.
{"formula": "CaMgAg4Zn2", "space_group": "R-3m", "property": "Bader charges", "method": {"name": "r²SCAN, with Bader's analysis of the density", "program": "our DFT code", "known_error": "In our tests on over 100 crystals, our DFT code's and VASP's mean charges of an element differed by 0.01 e in the median, and by about 0.3 e at most, in perchlorates, where our DFT code's match a calculation with all the electrons."}, "notes": ["Sites are numbered by element in the order of the structure's list, and are given only where an element's atoms differ by 0.05 e or more.", "A Bader charge is not an oxidation state: in a salt it's usually smaller, and in an alloy it also counts how the atoms share the space.", "Our own script averages the atoms' charges, and gives any maximum of the density on a bond between two like atoms of a non-metal or metalloid to those atoms.", "Electrons between the atoms, as in an electride, count as an atom's unless the density has a maximum there."], "structure": {"cell": {"a": 4.556, "c": 24.91}, "sites": [["Ca", "3a", 0, 0, 0], ["Mg", "3b", 0, 0, 0.5], ["Ag", "6c", 0, 0, 0.1264], ["Ag", "6c", 0, 0, 0.3945], ["Zn", "6c", 0, 0, 0.2441]], "relaxed_in": "r²SCAN", "starting_structure": "a calculated one from the Alexandria database"}, "values": {"mean_charges_e": {"Ca": 1.4, "Mg": 1.58, "Ag": -0.75, "Zn": 0.01}, "charges_of_unlike_sites_e": {"Ag1": -0.72, "Ag2": -0.79}, "mean_basin_volumes_Å3": {"Ca": 13.7, "Mg": 5.9, "Ag": 23.8, "Zn": 17.2}}, "ground_state": {"method": "r²SCAN", "program": "our DFT code", "energy_above_hull_meV_per_atom": 82, "magnetic_order": "none"}, "run_times": {"this_property": ["Our DFT code, r²SCAN single point with Bader charges (8 atoms, 722 k-points): 26 s on 4 vCPUs (AMD EPYC)."]}}